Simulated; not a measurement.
{"formula": "RbNaNpCl5", "space_group": "C2/c", "property": "relaxed structure and formation energy", "method": {"name": "r²SCAN+rVV10", "program": "dft", "known_error": "On compounds of Pa to Cm in our tests, with or without rVV10, it missed over 50 measured formation enthalpies by 0.07 to 0.08 eV per atom and 147 volumes by 2.2% on average."}, "notes": ["A learned potential took the relaxation's first steps, and DFT finished it. No distortion of lower symmetry was looked for, except any that an order of spins or orbitals brings, so the crystal may be unstable against one.", "The values with spin–orbit coupling rest on a further run, with no atom moved and the spins started along c. All the others leave it out. With Pa to Cm we haven't tested the coupling's effect on the formation energy against measurement, and it can differ much between functionals and between programs.", "The hull is built from a list of measured and predicted phases of these elements, in the same method. Most of those were relaxed by a learned potential and then loosely by DFT, which in a few left the potential's cell as it was.", "In our tests the cohesive energies of Th to Cm missed by up to 1 eV per atom.", "A label such as Cl1 counts that element's sites, in the structure's order.", "The formation energy is relative to bcc Rb, bcc Na, α-Np and Cl₂ molecules.", "Our list of phases has no other structure of this formula, so none was compared.", "A partly filled 5f shell has several states in r²SCAN, and a calculation can end in one that is up to 0.1 eV per atom above the lowest, with another gap and another ranking of the magnetic orders.", "The moments on neptunium are the spins alone, without the orbital moment, which opposes the spin and is usually as large or larger. The real moments on neptunium, and their order, may be quite different, or they may vanish.", "Neptunium has no stable isotope, so this crystal is radioactive.", "With spin–orbit coupling a gap in r²SCAN+rVV10 is usually too narrow, so it needn't be nearer the real one than the gap without.", "r²SCAN+rVV10 can choose the wrong magnetic order, or give one to a crystal that really has none."], "caution": "Some of these results are doubtful; see the notes after them.", "structure": {"cell": {"a": 8.705, "b": 12.719, "c": 9.866, "beta": 108.35}, "sites": [["Rb", "4e", 0, 0.3557, 0.25], ["Na", "4e", 0, 0.6757, 0.25], ["Np", "4a", 0, 0, 0], ["Cl", "4e", 0, 0.0965, 0.25], ["Cl", "8f", 0.1199, 0.191, 0.6077], ["Cl", "8f", 0.1855, 0.4423, 0.9633]], "relaxed_in": "r²SCAN+rVV10", "before_relaxation": {"source": "a calculated one from the Alexandria database", "space_group": "C2/c", "cell": {"a": 9.241, "b": 12.966, "c": 10.369, "beta": 113.08}, "sites": [["Rb", "4e", 0, 0.3401, 0.25], ["Na", "4e", 0, 0.687, 0.25], ["Np", "4a", 0, 0, 0], ["Cl", "4e", 0, 0.0762, 0.25], ["Cl", "8f", 0.1072, 0.1936, 0.5959], ["Cl", "8f", 0.1939, 0.448, 0.9354]]}}, "values": {"formation_energy_eV_per_atom": -2.3, "energy_above_hull_meV_per_atom": 100, "cohesive_energy_eV_per_atom": 3.98, "band_gap_eV": 1.79, "gap_is_direct": false, "least_direct_gap_eV": 1.8, "density_g_per_cm3": 3.35, "volume_Å3_per_atom": 32.4, "magnetic_order": "ferromagnetic", "kind_of_order_is_decided_in_this_method": false, "net_moment_μB_per_formula_unit": 4.0, "formation_energy_with_spin_orbit_eV_per_atom": -2.27, "band_gap_with_spin_orbit_eV": 1.64, "dimensions_of_bonding": 3, "is_polar": false, "nearest_neighbours_Å": {"Na–Cl": 2.62, "Np–Cl": 2.72, "Rb–Cl": 3.22}, "neighbours": {"Rb": "9 Cl (5 at 3.22 to 3.39 and 4 at 3.83 to 3.95 Å)", "Na": "4 Cl (2 at 2.62 and 2 at 2.67 Å) [NaCl₄ tetrahedron, angles 99 to 123°]", "Np": "6 Cl (2 at 2.72, 2 at 2.75 and 2 at 2.76 Å) [NpCl₆ octahedron, angles 81 to 99°]", "Cl1": "2 Np at 2.76 Å (127° apart) and 1 Rb at 3.30 Å", "Cl2": "1 Na at 2.62 Å, 1 Np at 2.72 Å and 2 Rb at 3.22 and 3.95 Å", "Cl3": "1 Na at 2.67 Å, 1 Np at 2.75 Å and 2 Rb at 3.39 and 3.83 Å"}, "lowest_mixture_of_other_formulas": [{"formula": "Rb2NpCl5", "space_group": "Pnma", "share_of_atoms": 0.5, "formation_energy_eV_per_atom": -2.46, "structure_is_by_analogy": true}, {"formula": "NaCl", "space_group": "Fm-3m", "share_of_atoms": 0.25, "formation_energy_eV_per_atom": -2.147, "structure_is_from": "the Materials Project"}, {"formula": "NpCl3", "space_group": "P6_3/m", "share_of_atoms": 0.25, "formation_energy_eV_per_atom": -2.533, "structure_is_from": "the Materials Project"}], "energy_above_that_mixture_meV_per_atom": 100}, "notes_on_the_results": {"notes": ["Through its 4 Cl, Na shares corners with 4 Np. Through its 6 Cl, Np shares corners with 4 Na and 2 Np (Np–Cl–Np 127°). That count leaves out Rb.", "The magnetic order is undecided, since the lowest states are too close to rank with confidence.", "The band gap is indirect, from Γ to the zone-boundary point k = (0.5, 0.5, 0). Both edges of the gap belong to the majority spin. The least direct gap within one spin lies at Γ. r²SCAN puts the filled 5f levels of neptunium too high and the empty ones too low, so the real gap may be much wider than r²SCAN's, as it was by 1.5 to 2 eV in our tests of three dioxides. Here k is in the reciprocal axes of the conventional cell."]}, "run_times": {"relaxation_and_ground_state": ["The learned potential PET-OMat, first guess at the structure, which DFT may not use (16 atoms): 7 s on 4 vCPUs (AMD EPYC).", "r²SCAN+rVV10 single point, 16 runs (spin-polarised): from 18 s (16 atoms, 16 k-points, light settings) to 9.8 min (32 atoms, 24 k-points, light settings) on 16 vCPUs, summing to 54 min.", "r²SCAN+rVV10 single point, 4 runs (16 atoms, spin-polarised, light settings): from 2.5 min to 4.6 min (both of those: 18 k-points) on 4 vCPUs, summing to 13 min.", "r²SCAN+rVV10 relaxation, with its SCF unconverged, 2 runs (spin-polarised): 2.0 min (32 atoms, 12 k-points) and 3.4 min (16 atoms, 3×3×3 k-mesh) on 16 vCPUs.", "r²SCAN+rVV10 relaxation, 3 runs (spin-polarised): from 2.0 min (16 atoms, 3×3×3 k-mesh, 2 steps) to 13 min (16 atoms, 3×3×3 k-mesh, 10 steps) on 16 vCPUs (Intel Xeon), summing to 23 min.", "r²SCAN+rVV10 relaxation (32 atoms, 12 k-points, spin-polarised, 14 steps): 22 min on 32 vCPUs (Intel Xeon).", "r²SCAN+rVV10 single point with band energies, 3 runs (16 atoms, spin-polarised): from 1.8 min (16 k-points, bands at 13 k-points) to 4.7 min (96 k-points, bands at 56 k-points) on 16 vCPUs, summing to 9.8 min.", "r²SCAN+rVV10+SOC single point with band energies, 2 runs (16 atoms, 16 k-points): 13 min (bands at 13 k-points) and 23 min (with a search for the band edges over many further k-points) on 16 vCPUs (Intel Xeon).", "Together these used 47 vCPU-hours."]}}